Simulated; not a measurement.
{"formula": "CuGaBrCl3", "space_group": "P1", "property": "refractive index and optical absorption", "method": {"name": "r²SCAN+rVV10 by independent particles, moved to HSE06's gap, without excitons, local fields, phonons or spin–orbit coupling", "program": "dft", "known_error": "In our tests on 54 crystals with direct gaps over 1.2 eV, it missed the refractive index measured below the gap by 3% on average, while Abbe numbers were about a quarter too high, and absorption near the edge was often only half the measured."}, "notes": ["The onsets share the error of HSE06's gap. In our tests on 80 compounds of Cu or Ag, HSE06 missed the measured gap by 0.35 eV on average, and was usually too narrow.", "The remaining notes are on the crystal's structure and ground state.", "r²SCAN binds monovalent Cu in halides too weakly against divalent Cu and the metal, by 0.3 to 0.5 eV for each Cu atom in our tests against measurement. So it makes the real CuCl, CuBr and CuI unstable, and halides with less Cu too stable.", "r²SCAN+rVV10 puts Cu's and Ag's filled d levels too high, so such a compound's gap is typically 1 to 2 eV too narrow, and can close."], "values": {"refractive_index_at_long_wavelengths": 1.84, "electronic_permittivity": 3.38, "refractive_index_at_589_nm": 1.88, "refractive_index_at_589_nm_by_polarisation": {"at 25° from a": 1.85, "at 31° from b": 1.87, "at 67° from b": 1.91}, "birefringence_at_long_wavelengths": 0.047, "birefringence_at_589_nm": 0.054, "abbe_number": 30, "onset_of_direct_absorption_at_1_per_μm_eV": 3.83, "onset_above_band_gap_eV": 0.1, "onset_of_direct_absorption_at_10_per_μm_eV": 4.49, "direct_absorption_at_589_nm_per_μm": 0, "efficiency_of_an_ideal_solar_cell_0.5_μm_thick_by_direct_absorption_percent": 0.3}, "structure": {"cell": {"a": 5.367, "b": 5.351, "c": 6.341, "alpha": 65.41, "beta": 66.13, "gamma": 90.4}, "sites": [["Cu", "1a", 0, 0, 0], ["Ga", "1a", 0.7646, 0.2513, 0.4912], ["Br", "1a", 0.3955, 0.8615, 0.7453], ["Cl", "1a", 0.1255, 0.1408, 0.2469], ["Cl", "1a", 0.6435, 0.6071, 0.2458], ["Cl", "1a", 0.8793, 0.3727, 0.7369]], "relaxed_in": "r²SCAN+rVV10", "starting_structure": "a calculated one from the Open Quantum Materials Database"}, "ground_state": {"method": "r²SCAN+rVV10", "program": "dft", "energy_above_hull_meV_per_atom": 2, "magnetic_order": "none"}, "notes_on_the_results": {"notes": ["Every transition is moved up by 1.42 eV, which makes the least direct gap 3.73 eV, as in HSE06. That is also its band gap.", "The transition across r²SCAN+rVV10's least direct gap, at Γ, is weak: its Kane energy 2|p|²/m is 0.26 eV, as a mean over polarisations. The first transition at that point whose mean Kane energy is 1 eV or more lies 2.37 eV higher.", "The polarisations' onsets lie close together: their spread, from where one reaches 1 per μm to where all do, is 0.07 eV.", "Up to 11 eV, the mean ε₂, smoothed by 0.1 eV, has peaks of 1.2 at 4.7 eV, 3.0 at 7.5 eV and 5.8 at 10.2 eV."]}, "run_times": {"this_property": ["HSE06 single point with band energies (6 atoms, 72 k-points, bands at 5 k-points): 15 s on 16 vCPUs (AMD EPYC).", "r²SCAN+rVV10 single point with independent-particle optics (6 atoms, 150 k-points, 58 bands, k·p interpolation between the k-points): 41 s on 4 vCPUs (Intel Xeon).", "r²SCAN+rVV10 single point with independent-particle optics (6 atoms, 150 k-points, 1 k-point for the optics, 12 empty bands): 38 s on 4 vCPUs (AMD EPYC).", "Together these used 9.3 vCPU-minutes."]}}